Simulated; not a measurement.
{"series": "Guests put into the same voids of amorphous Ru₇₂B₂₈, in which only the guest changes", "guest": "Al", "host": "amorphous Ru₇₂B₂₈", "what": "One extra Al atom, put in turn into each cell's roomiest void and the roomiest that lies 4.5 Å or more from that, and the lowest way that was found out of the place in which it comes to rest. That can be the site of a host atom, which it has pushed away. These are single hops, often uphill or with neighbours moving too, and not a path across the film.", "method": "Plane-wave PAW DFT in our DFT code, in neutral cells at the host's own lattice, with a Gaussian smearing of 0.1 eV and no vibrational terms. r²SCAN relaxed the atoms to about 0.025 eV/Å, and ran climbing-image elastic bands to 0.06, at the one k-point (¼, ¼, ¼) and without the program's default test that a top has only one unstable direction. Its energies are single points with a search for lower electronic states, on a shifted 2×2×2 mesh, with a smooth cutoff centred on 510 eV, and are extrapolated to no smearing. PBEsol and RPBE have the same structures, scaled to the host's volume in that functional, with no relaxation or search of their own, so a very low barrier can come out negative. They start from r²SCAN's state, or for a foreign guest from V to Ni afresh, with a moment on it.", "search": "The learned potential PET-MAD-S 1.6 let the guest fall, up to six times, to any lower state that it found within 2 Å or behind a barrier under 0.3 eV. It then pulled it in up to 16 directions until it rested in a well 2 Å or more away, and relaxed up to six of those paths. r²SCAN ran up to four of the lowest. From r²SCAN's start, another learned potential then made bands to up to 32 points around the guest, and r²SCAN ran up to three of the lowest. Where r²SCAN met a lower start, both searches proposed again from there, for up to six rounds in all. r²SCAN's lowest band from the last start that moves the guest 1.8 Å or more is given, with any that ends in a well preferred.", "definitions": "The solution energy is the cell's with the guest, less the host's and that of an atom of the guest's element. Where the host relaxed to a lower state once the guest was taken out, that state is the reference (host_settled_by_eV). The barrier is the path's top over its start, and the top over the element is the sum of those two. Any settling of the glass along the path counts in its top and end. An element's reference is its crystal, relaxed in each functional: face-centred cubic Al. A rate is (kT/h) exp(−barrier/kT), with that prefactor assumed, for a guest that is already at the start. It ignores the hop back, and so is no rate of diffusion. Neighbours lie within 0.45 Å of the sum of the two covalent radii. Charges and volumes are Bader's, and are null where the program warned of unstable basins at or beside the guest, and for Be, whose charges proved erratic. Moments are Hirshfeld's, and in a host that is otherwise no magnet a small one on the cell alone may be an artefact. atoms_near lists those within 3.6 Å of the guest, by their x, y and z from it in Å. band is at the one k-point, and gives each image's distance of the guest from its start in Å, and its energy in eV. Of the other bands, an unfinished one was usually stopped as too high, so its top is no saddle, and one to no well ends under 0.05 eV below its top. band's_warnings are the program's own codes. estimated_change_at_a_relaxed_volume_eV comes from the pressures and the bulk modulus, and isn't included in any value.", "lab_check": "This missed its check. In 16 scored cases in Pd–Cu–Si and Fe–Ni–B glasses, the main method's mean barrier was on average 58% from the measured activation energy of diffusion (as tabulated by Faupel et al., Rev. Mod. Phys., 2003), and too low in all, where our mark was 25%. So these single hops' barriers and rates shouldn't be taken for those of long-range diffusion. Changes between guests in one glass were off by a mean of 0.84 eV, or 95% of their measured size, and 29 of the 45 over 0.3 eV had the right sign. No solution energy was checked.", "known_errors": "Sites differ, so in nitrides and carbides a case's mean solution energy has a standard error of about 0.24 eV (34% of its typical size), and its mean barrier one of 0.23 eV (18%). In other hosts those are 0.16 eV (26%) and 0.18 eV (16%). A missed path leaves a barrier too high, and a missed site leaves a solution energy too high and usually its barrier too low. A settling of the glass that no run exposed counts as binding, and leaves a solution energy too low. The later rounds of the search lowered the first round's top by over 0.1 eV in 161 of 791 voids. In 5% of hops the motion across the top is chiefly the host's, so the barrier of the guest's own step may differ. In 15 cases, a search twice as hard from another seed moved 90 solution energies by a mean of 0.24 eV (31% of their mean size): 22 down and 14 up by over 0.1 eV, and at worst by 2.0. It moved 88 barriers by a mean of 0.29 eV (22% of their mean size): 22 down and 24 up by over 0.1 eV, and at worst by 2.5. It moved those 15 cases' mean barriers by a mean of 0.16 eV (12% of their mean size). Going from the one k-point to the mesh moved 1309 barriers of voids and vacancies by a mean of 0.05 eV (5% of their mean size), and a 3×3×3 mesh then moved 16 voids' barriers by a mean of 0.02 eV (1% of their mean size). VASP's r²SCAN, on the same structures, differed from 23 barriers by a mean of 0.005 eV (0.5% of their mean size). The test of a top's order left 13 voids' barriers unchanged, 12 of them in metallic glasses. Three more, in trial cells of nitrides, gave no comparison, as the repeat found a lower start. No larger cell was tried.", "the_host": {"cells": "3 periodic cells with no surface, chosen from four or five for a low energy and no strong Bragg peak, though so small a cell can be partly ordered or demixed. Learned potentials quenched them from the melt (NEP89, under 1 GPa, at about 10, 40 and 600 K/ps). The learned PET-MAD-S 1.6 annealed each briefly and kept whichever of 270 or more local disturbances, swaps of unlike atoms among them, lowered it, and r²SCAN relaxed it to about zero stress. Such a glass can still settle further, and a deposited film can be more porous, less pure or crystalline.", "atoms_in_a_cell": {"B": 30, "Ru": 78}, "in_r²SCAN_without_spin": {"density_g_cm3": 10.73, "one_cell's_rough_bulk_modulus_GPa": 310, "states_at_the_Fermi_level_per_eV_and_atom": 0.76, "mean_Bader_charges_e": {"B": -0.12, "Ru": 0.05}}}, "over_the_voids": {"solution_energy_eV": {"count": 6, "mean": {"r²SCAN": -0.36, "PBEsol": -0.28, "RPBE": -0.31}, "r²SCAN's_range": [-1.19, 0.27], "r²SCAN's_standard_error": 0.24, "methods'_agreement_beyond_0.05_eV": {"on_each_member's_sign": {"agree": 5, "disagree": 0, "too_close_to_tell": 1}, "on_each_pair's_order": {"agree": 14, "disagree": 0, "too_close_to_tell": 1}}}, "barrier_eV": {"count": 6, "mean": {"PBEsol": 2.15, "RPBE": 1.88}, "r²SCAN's_range": [3.54], "r²SCAN's_standard_error": 0.35, "methods'_agreement_beyond_0.05_eV": {"on_each_member's_sign": {"agree": 6, "disagree": 0}, "on_each_pair's_order": {"agree": 14, "disagree": 0, "too_close_to_tell": 1}}}, "top_over_the_element_eV": {"count": 6, "mean": {"PBEsol": 1.86, "RPBE": 1.57}, "r²SCAN's_range": [0.35, 3.01], "r²SCAN's_standard_error": 0.42, "methods'_agreement_beyond_0.05_eV": {"on_each_member's_sign": {"agree": 6, "disagree": 0}, "on_each_pair's_order": {"agree": 14, "disagree": 0, "too_close_to_tell": 1}}}}, "voids": [{"cell": 1, "took_the_site_of_a_host_atom": "Ru", "barrier_eV": {"PBEsol": 1.32, "RPBE": 1.19}, "end_over_start_eV": {"PBEsol": 0.79, "RPBE": 0.73}, "log10_of_the_hop's_rate_per_s": {"100 °C": {"r²SCAN": -2.9, "PBEsol": -5.0, "RPBE": -3.2, "spread": 2.1}, "400 °C": {"r²SCAN": 4.4, "PBEsol": 3.3, "RPBE": 4.2, "spread": 1.1}}, "in_r²SCAN": {"start's_distance_from_the_void_Å": 1.2, "at_the_start": {"neighbours": {"B": {"count": 1, "shortest_Å": 2.17, "mean_Å": 2.17}, "Ru": {"count": 9, "shortest_Å": 2.41, "mean_Å": 2.68}}, "charge_e": 2.09, "volume_Å³": 5.0, "moment_μB": 0.0}, "host_atoms_displaced_over_1_Å_at_the_start": {"B": 2, "Ru": 2}, "rise_in_the_cell's_pressure_on_insertion_GPa": 3.34, "estimated_change_at_a_relaxed_volume_eV": {"solution_energy": -0.14, "barrier": -0.08}, "at_the_top": {"neighbours": {"B": {"count": 2, "shortest_Å": 2.2, "mean_Å": 2.28}, "Ru": {"count": 7, "shortest_Å": 2.4, "mean_Å": 2.57}}, "charge_e": 2.14, "volume_Å³": 4.8, "moment_μB": 0.0}, "moving_most_across_the_top": "the guest", "at_the_end": {"neighbours": {"B": {"count": 2, "shortest_Å": 2.25, "mean_Å": 2.28}, "Ru": {"count": 10, "shortest_Å": 2.4, "mean_Å": 2.68}}, "charge_e": 2.18, "volume_Å³": 4.5, "moment_μB": 0.0}, "jump_Å": 2.1, "neighbours_left_behind": 4, "other_atoms_that_moved_over_1_Å": ["B 1.6", "B 1.5", "B 1.3", "Ru 1.2", "B 1.2", "Ru 1.1", "B 1.1", "Ru 1.0"], "band": [[0.0, 0.0], [0.5, 0.4], [0.6, 0.76], [0.9, 0.95], [1.5, 1.14], [2.0, 0.95], [2.1, 0.71]], "other_bands'_tops_eV": ["1.97 (unfinished)", "2.14 (unfinished)", "2.17 (unfinished)", "2.29 (unfinished)"], "moved_with_spin": false, "rise_in_the_cell's_pressure_from_start_to_top_GPa": 0.82}}, {"cell": 1, "solution_energy_eV": {"PBEsol": 0.22, "RPBE": 0.1}, "barrier_eV": {"r²SCAN": 2.34, "PBEsol": 2.33, "RPBE": 2.2}, "top_over_the_element_eV": {"r²SCAN": 2.4, "PBEsol": 2.55, "RPBE": 2.3}, "end_over_start_eV": {"r²SCAN": 1.92, "PBEsol": 2.04, "RPBE": 1.85}, "log10_of_the_hop's_rate_per_s": {"100 °C": {"r²SCAN": -18.7, "PBEsol": -18.5, "RPBE": -16.8, "spread": 1.9}, "400 °C": {"r²SCAN": -4.4, "PBEsol": -4.3, "RPBE": -3.3, "spread": 1.1}}, "in_r²SCAN": {"start's_distance_from_the_void_Å": 0.8, "at_the_start": {"neighbours": {"B": {"count": 1, "shortest_Å": 2.41, "mean_Å": 2.41}, "Ru": {"count": 10, "shortest_Å": 2.42, "mean_Å": 2.71}}, "charge_e": 2.04, "volume_Å³": 5.4, "moment_μB": 0.0}, "host_atoms_displaced_over_1_Å_at_the_start": {"B": 4, "Ru": 2}, "rise_in_the_cell's_pressure_on_insertion_GPa": 3.77, "estimated_change_at_a_relaxed_volume_eV": {"solution_energy": -0.17, "barrier": -0.08}, "at_the_top": {"neighbours": {"B": {"count": 2, "shortest_Å": 2.27, "mean_Å": 2.34}, "Ru": {"count": 7, "shortest_Å": 2.34, "mean_Å": 2.49}}, "charge_e": 2.18, "volume_Å³": 4.4, "moment_μB": 0.0}, "moving_most_across_the_top": "the guest", "at_the_end": {"neighbours": {"B": {"count": 1, "shortest_Å": 2.43, "mean_Å": 2.43}, "Ru": {"count": 9, "shortest_Å": 2.41, "mean_Å": 2.61}}, "charge_e": 2.16, "volume_Å³": 4.4, "moment_μB": 0.0}, "jump_Å": 2.79, "neighbours_left_behind": 6, "other_atoms_that_moved_over_1_Å": ["B 2.5", "Ru 2.2", "Ru 1.1"], "band": [[0.0, 0.0], [0.6, 0.51], [1.3, 1.56], [1.6, 1.86], [1.7, 1.9], [1.7, 1.91], [2.0, 2.24], [2.4, 1.67], [2.4, 1.28], [2.5, 1.64], [2.8, 1.86]], "band_ended_unconverged_with_forces_eV_Å": {"at_its_top": 0.006, "largest": 0.138}, "other_bands'_tops_eV": ["2.55", "2.49 (unfinished)", "2.93 (unfinished)", "3.38 (unfinished)"], "moved_with_spin": false, "rise_in_the_cell's_pressure_from_start_to_top_GPa": 0.8}}, {"cell": 2, "took_the_site_of_a_host_atom": "Ru", "solution_energy_eV": {"r²SCAN": -0.53, "PBEsol": -0.44, "RPBE": -0.5}, "barrier_eV": {"r²SCAN": 3.54, "PBEsol": 3.87, "RPBE": 3.35}, "top_over_the_element_eV": {"r²SCAN": 3.01, "PBEsol": 3.43, "RPBE": 2.85}, "end_over_start_eV": {"r²SCAN": 3.33, "PBEsol": 3.69, "RPBE": 3.14}, "log10_of_the_hop's_rate_per_s": {"100 °C": {"r²SCAN": -34.9, "PBEsol": -39.4, "RPBE": -32.3, "spread": 7.1}, "400 °C": {"r²SCAN": -13.4, "PBEsol": -15.9, "RPBE": -11.9, "spread": 4.0}}, "in_r²SCAN": {"start's_distance_from_the_void_Å": 2.0, "at_the_start": {"neighbours": {"B": {"count": 1, "shortest_Å": 2.26, "mean_Å": 2.26}, "Ru": {"count": 11, "shortest_Å": 2.57, "mean_Å": 2.78}}, "charge_e": 2.01, "volume_Å³": 5.7, "moment_μB": 0.0}, "host_atoms_displaced_over_1_Å_at_the_start": {"B": 1, "Ru": 1}, "rise_in_the_cell's_pressure_on_insertion_GPa": 3.74, "estimated_change_at_a_relaxed_volume_eV": {"solution_energy": -0.17, "barrier": -0.35}, "at_the_top": {"neighbours": {"B": {"count": 2, "shortest_Å": 2.18, "mean_Å": 2.23}, "Ru": {"count": 9, "shortest_Å": 2.32, "mean_Å": 2.71}}, "charge_e": 2.2, "volume_Å³": 4.8, "moment_μB": 0.0}, "moving_most_across_the_top": "the guest", "at_the_end": {"neighbours": {"B": {"count": 1, "shortest_Å": 2.26, "mean_Å": 2.26}, "Ru": {"count": 9, "shortest_Å": 2.4, "mean_Å": 2.58}}, "charge_e": 2.14, "volume_Å³": 4.5, "moment_μB": 0.0}, "jump_Å": 3.01, "neighbours_left_behind": 8, "other_atoms_that_moved_over_1_Å": ["Ru 1.7", "B 1.5"], "band": [[0.0, 0.0], [0.0, 0.04], [0.1, 0.87], [0.1, 1.44], [0.7, 2.04], [2.1, 3.69], [3.0, 3.49]], "other_bands'_tops_eV": ["3.69", "4.77 (unfinished)", "4.90 (unfinished)"], "proposed_paths_that_gave_no_band": 1, "moved_with_spin": false, "rise_in_the_cell's_pressure_from_start_to_top_GPa": 2.75}}, {"cell": 2, "solution_energy_eV": {"r²SCAN": 0.27, "PBEsol": 0.42, "RPBE": 0.34}, "end_over_start_eV": {"PBEsol": 1.66, "RPBE": 1.34}, "log10_of_the_hop's_rate_per_s": {"100 °C": {"r²SCAN": -10.5, "PBEsol": -15.3, "RPBE": -10.3, "spread": 5.0}, "400 °C": {"r²SCAN": 0.2, "PBEsol": -2.5, "RPBE": 0.3, "spread": 2.8}}, "in_r²SCAN": {"start's_distance_from_the_void_Å": 3.0, "at_the_start": {"neighbours": {"B": {"count": 2, "shortest_Å": 2.11, "mean_Å": 2.22}, "Ru": {"count": 10, "shortest_Å": 2.47, "mean_Å": 2.69}}, "charge_e": 2.21, "volume_Å³": 4.3, "moment_μB": 0.0, "atoms_near": "B -0.10 0.57 -2.03; B 0.26 -2.12 0.91; Ru 0.26 -0.23 2.45; Ru -0.07 2.24 1.12; Ru 1.94 -0.42 -1.54; Ru -1.90 -1.49 0.90; Ru 2.17 -1.05 1.15; Ru -2.03 -0.37 -1.71; Ru -2.44 0.97 0.82; Ru 1.25 2.18 -1.42; Ru -1.38 2.22 -1.29; Ru -0.52 -2.70 -1.08; Ru 2.79 1.51 1.02; Ru 0.03 -1.16 -3.31"}, "host_atoms_displaced_over_1_Å_at_the_start": {"B": 7, "Ru": 5}, "rise_in_the_cell's_pressure_on_insertion_GPa": 3.31, "estimated_change_at_a_relaxed_volume_eV": {"solution_energy": -0.13, "barrier": -0.29}, "at_the_top": {"neighbours": {"B": {"count": 1, "shortest_Å": 2.4, "mean_Å": 2.4}, "Ru": {"count": 9, "shortest_Å": 2.39, "mean_Å": 2.57}}, "charge_e": 2.1, "volume_Å³": 4.8, "moment_μB": 0.0}, "moving_most_across_the_top": "the guest", "at_the_end": {"neighbours": {"B": {"count": 2, "shortest_Å": 2.36, "mean_Å": 2.42}, "Ru": {"count": 10, "shortest_Å": 2.37, "mean_Å": 2.7}}, "charge_e": 2.13, "volume_Å³": 4.7, "moment_μB": 0.0}, "jump_Å": 4.29, "neighbours_left_behind": 10, "other_atoms_that_moved_over_1_Å": ["B 2.0", "Ru 1.8", "B 1.4", "B 1.0", "Ru 1.0"], "band": [[0.0, 0.0], [0.1, 0.19], [0.5, 0.28], [1.7, 1.2], [2.0, 1.14], [2.4, 1.49], [2.7, 1.89], [3.4], [3.9, 1.79], [4.2, 1.62], [4.3, 1.53]], "other_bands'_tops_eV": ["2.11", "2.17", "2.62 (unfinished)", "2.98 (unfinished)", "4.48 (unfinished)"], "moved_with_spin": false, "rise_in_the_cell's_pressure_from_start_to_top_GPa": 2.51}}, {"cell": 3, "solution_energy_eV": {"r²SCAN": -0.82, "PBEsol": -0.86, "RPBE": -0.76}, "barrier_eV": {"PBEsol": 1.81, "RPBE": 1.47}, "top_over_the_element_eV": {"PBEsol": 0.95}, "end_over_start_eV": {"PBEsol": 0.83, "RPBE": 0.58}, "log10_of_the_hop's_rate_per_s": {"100 °C": {"r²SCAN": -7.8, "PBEsol": -11.6, "RPBE": -6.9, "spread": 4.7}, "400 °C": {"r²SCAN": 1.7, "PBEsol": -0.4, "RPBE": 2.2, "spread": 2.6}}, "in_r²SCAN": {"start's_distance_from_the_void_Å": 0.3, "at_the_start": {"neighbours": {"B": {"count": 3, "shortest_Å": 2.2, "mean_Å": 2.27}, "Ru": {"count": 9, "shortest_Å": 2.38, "mean_Å": 2.61}}, "charge_e": 2.23, "volume_Å³": 4.0, "moment_μB": 0.0}, "host_atoms_displaced_over_1_Å_at_the_start": {}, "rise_in_the_cell's_pressure_on_insertion_GPa": 2.36, "estimated_change_at_a_relaxed_volume_eV": {"solution_energy": -0.08, "barrier": -0.15}, "at_the_top": {"neighbours": {"B": {"count": 2, "shortest_Å": 2.19, "mean_Å": 2.28}, "Ru": {"count": 7, "shortest_Å": 2.3, "mean_Å": 2.5}}, "charge_e": 2.14, "volume_Å³": 4.5, "moment_μB": 0.0}, "moving_most_across_the_top": "the guest", "at_the_end": {"neighbours": {"B": {"count": 1, "shortest_Å": 2.29, "mean_Å": 2.29}, "Ru": {"count": 9, "shortest_Å": 2.33, "mean_Å": 2.58}}, "charge_e": 2.14, "volume_Å³": 4.4, "moment_μB": 0.0}, "jump_Å": 2.61, "neighbours_left_behind": 7, "other_atoms_that_moved_over_1_Å": ["B 2.2", "Ru 1.8", "B 1.0"], "band": [[0.0, 0.0], [0.1, 0.31], [0.2, 0.52], [0.2, 0.69], [0.3, 0.77], [0.6, 0.86], [1.4, 1.33], [1.9, 1.55], [2.2, 1.17], [2.5, 0.73], [2.6, 0.44]], "other_bands'_tops_eV": ["1.82", "1.82 (unfinished)", "1.98 (unfinished)", "2.02 (unfinished)", "2.03 (unfinished)"], "moved_with_spin": false, "rise_in_the_cell's_pressure_from_start_to_top_GPa": 1.7}}, {"cell": 3, "doubts": ["Some of these results are doubtful; see the notes after them."], "solution_energy_eV": {"r²SCAN": -1.19, "PBEsol": -1.12, "RPBE": -1.04}, "barrier_eV": {"r²SCAN": 1.54, "PBEsol": 1.46, "RPBE": 1.36}, "top_over_the_element_eV": {"r²SCAN": 0.35, "PBEsol": 0.34, "RPBE": 0.32}, "end_over_start_eV": {"r²SCAN": 1.3, "PBEsol": 1.2}, "log10_of_the_hop's_rate_per_s": {"100 °C": {"r²SCAN": -8.0, "PBEsol": -6.9, "RPBE": -5.4, "spread": 2.6}, "400 °C": {"r²SCAN": 1.6, "PBEsol": 2.2, "RPBE": 3.0, "spread": 1.4}}, "in_r²SCAN": {"start's_distance_from_the_void_Å": 0.5, "at_the_start": {"neighbours": {"B": {"count": 1, "shortest_Å": 2.29, "mean_Å": 2.29}, "Ru": {"count": 10, "shortest_Å": 2.36, "mean_Å": 2.61}}, "charge_e": 2.18, "volume_Å³": 4.3, "moment_μB": 0.0}, "host_atoms_displaced_over_1_Å_at_the_start": {}, "rise_in_the_cell's_pressure_on_insertion_GPa": 2.69, "estimated_change_at_a_relaxed_volume_eV": {"solution_energy": -0.11, "barrier": 0.02}, "at_the_top": {"neighbours": {"B": {"count": 1, "shortest_Å": 2.3, "mean_Å": 2.3}, "Ru": {"count": 8, "shortest_Å": 2.3, "mean_Å": 2.45}}, "charge_e": 2.2, "volume_Å³": 3.9, "moment_μB": 0.0}, "moving_most_across_the_top": "Ru, 4.4 Å from the guest", "at_the_end": {"neighbours": {"B": {"count": 3, "shortest_Å": 2.3, "mean_Å": 2.37}, "Ru": {"count": 7, "shortest_Å": 2.45, "mean_Å": 2.57}}, "charge_e": 2.18, "volume_Å³": 4.6, "moment_μB": 0.0}, "jump_Å": 2.11, "neighbours_left_behind": 6, "other_atoms_that_moved_over_1_Å": ["Ru 2.4", "Ru 2.1", "B 1.1", "Ru 1.0"], "band": [[0.0, 0.0], [0.3, 0.42], [0.5, 1.14], [0.4, 1.5], [0.5, 1.27], [0.7, 1.43], [2.1, 1.09]], "other_bands'_tops_eV": ["1.86", "2.12", "2.16", "2.46 (unfinished)", "2.56 (unfinished)"], "moved_with_spin": false, "rise_in_the_cell's_pressure_from_start_to_top_GPa": -0.23}, "notes_on_the_results": {"doubts": ["The motion across the top is chiefly that of other atoms, so the barrier of the hopping atom's own step may differ."]}}], "run_times": ["a search for paths on the learned potential PET-MAD-S 1.6 (109 atoms): 10,194 s on 16 vCPUs (AMD EPYC).", "r²SCAN relaxations and elastic bands in our DFT code, for a guest in a void, 12 runs (109 atoms): 56 to 170 s each on one H200.", "searches for saddles and their ends with a learned potential, and not DFT, 6 runs (109 atoms): 66 to 183 s each on one shared H100.", "searches for lower electronic states, and single points in r²SCAN, PBEsol and RPBE, in our DFT code, 9 runs (108 to 109 atoms): 33 to 106 s each on one H200.", "r²SCAN relaxation of an element's crystal in our DFT code (1 atoms): 6 s on 8 vCPUs (AMD EPYC).", "PBEsol relaxation of an element's crystal in our DFT code (1 atoms): 5 s on 8 vCPUs (AMD EPYC).", "RPBE relaxation of an element's crystal in our DFT code (1 atoms): 6 s on 8 vCPUs (AMD EPYC).", "searches for lower electronic states, and single points in r²SCAN, PBEsol and RPBE, in our DFT code (108 atoms): 31 s on one H100."]}